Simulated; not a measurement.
{"formula": "CH4EuNaO7P2", "space_group": "P2_1/c", "property": "magnetic ground state among collinear orders", "method": {"name": "r²SCAN+rVV10", "program": "dft", "known_error": "On compounds whose moments are Eu's in our tests, it told rightly whether a magnet has a net moment or is an antiferromagnet in 40 of 65, gave a net moment to 25 of the 51 antiferromagnets, and gave moments to all 6 that have no magnetic order. Its competing phases and elements may have used any of our builds. Put on one zero, their energies agreed within 0.13 meV per atom in nine of ten, but about one magnetic run in fifty ended in another state."}, "notes": ["The moments are spins alone, and a site's is that within a sphere whose radius is about 0.4 of its atom's shortest bond.", "r²SCAN puts Eu's filled 4f levels too high, which narrows the gap of a compound of divalent Eu or closes it, and its volume can be 5% too small. It also binds trivalent Eu too weakly, by about 0.6 eV for each Eu atom beyond its usual error, in our test against measurement.", "Beside the open 4f shell of trivalent Ce, Eu or Yb, the gap in r²SCAN+rVV10 usually opens at the 4f levels, and was 4 to 8 times too narrow in our tests on five oxides."], "caution": "Some of these results are doubtful; see the notes after them.", "structure": {"cell": {"a": 6.665, "b": 14.862, "c": 6.661, "beta": 90.67}, "sites": [["Na", "4e", 0.1909, 0.0311, 0.1328], ["Eu", "4e", 0.3248, 0.5971, 0.1035], ["H", "4e", 0.0019, 0.1907, 0.2552], ["H", "4e", 0.1319, 0.7109, 0.433], ["H", "4e", 0.1884, 0.2069, 0.8929], ["H", "4e", 0.32, 0.2462, 0.6813], ["C", "4e", 0.2947, 0.1876, 0.7766], ["P", "4e", 0.1772, 0.1001, 0.6308], ["P", "4e", 0.4662, 0.6599, 0.6066], ["O", "4e", 0.0046, 0.6408, 0.9726], ["O", "4e", 0.0626, 0.6626, 0.36], ["O", "4e", 0.1314, 0.0209, 0.7714], ["O", "4e", 0.3265, 0.0627, 0.4746], ["O", "4e", 0.3523, 0.5987, 0.7482], ["O", "4e", 0.3605, 0.7498, 0.0701], ["O", "4e", 0.4915, 0.1126, 0.0929]], "relaxed_in": "r²SCAN+rVV10", "starting_structure": "a measured one from the Crystallography Open Database"}, "values": {"magnetic_order": "ferromagnetic", "kind_of_order_is_decided_in_this_method": false, "net_moment_μB_per_formula_unit": 6.0, "magnetisation_T": 0.42, "site_moments_μB": {"Eu": 5.95}, "list_of_orders": [{"order": "parallel spins", "energy_meV_per_magnetic_atom": 0}, {"order": "spins opposed in all of the Eu–Eu pairs at 3.97 Å, none at 5.37 Å and none at 5.63 Å", "energy_meV_per_magnetic_atom": 0.2}, {"order": "spins opposed in all of the Eu–Eu pairs at 3.97 Å, all at 5.37 Å and none at 5.63 Å", "energy_meV_per_magnetic_atom": 0.4}, {"order": "spins opposed in none of the Eu–Eu pairs at 3.97 Å, all at 5.37 Å and none at 5.63 Å", "energy_meV_per_magnetic_atom": 0.4}]}, "ground_state": {"method": "r²SCAN+rVV10", "program": "dft", "energy_above_hull_meV_per_atom": 64}, "notes_on_the_results": {"notes": ["By their coarse meshes of k-points, the list's energies can be several meV off.", "The lowest orders that were compared lie within 1 meV per magnetic atom of each other, so in this method the crystal would order only below about 10 K, if at all, unless other pairs of spins couple more strongly.", "Its Eu has a moment of about 6 μB, which marks it as trivalent, or nearly so. The real trivalent ion has no moment in its ground state, since its orbital moment, which is left out here, cancels its spin. r²SCAN+rVV10 also puts its one empty majority-spin 4f level at or just above the Fermi level, which closes any real gap or makes it far too narrow.", "The magnetic order is undecided, since the lowest states are too close to rank with confidence. One of them has opposed spins and no net moment, and the values are for another.", "This is the lowest state found from 14 collinear starts. The list's distances and energies, per Eu, are from rougher runs with fewer k-points, on the structure relaxed from parallel spins. With the full k-points, and relaxed only where that promised a gain, the best other state lies 0.2 meV per Eu higher. The gap depends on the order: in r²SCAN+rVV10 and on the same k-points, another state, with opposed spins and no net moment, has a gap that is 0.05 eV wider. The list leaves out further states, from +0.6 up."]}}